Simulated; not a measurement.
{"formula": "SrUF6", "space_group": "Fm-3m", "property": "effective masses", "method": {"name": "r²SCAN+U without spin–orbit coupling or phonons, as the bare bands' conductivity masses, averaged over each edge's carriers at 300 K", "program": "The DFT code and BoltzTraP2 26.3.1"}, "notes": ["The distance to the next band is the least at one k-point, among the states within 0.1 eV of the edge.", "The masses are averaged over magnetic domains.", "A density-of-states mass is that of one band with both spins which would hold as many carriers.", "The moments are held in their order, which a real crystal may have lost at 300 K. Another order, even of nearly the same energy, can halve or double a heavy mass.", "Values are capped at 50 mₑ. A heavier mass is only rough, and the interpolation's noise can make it far too light.", "These masses can depend strongly on the U, and with the same U two codes differed by a quarter in one of our tests. Real carriers in such a crystal may hop as small polarons, which are left out.", "In reality an actinide's 5f bands are much changed by spin–orbit coupling and by correlation, which are left out, so the figures for any edge that is made of them are only a rough guide.", "The remaining notes are on the crystal's structure and ground state.", "The ground state's moments on uranium are the spins alone, without the orbital moments that spin–orbit coupling brings. The real moments on uranium, and their order, may be quite different, or they may vanish.", "An order of f orbitals can distort a crystal far more here than it really does.", "In our tests on UO₂, CeO₂ and CeF₃, the gap in r²SCAN+U was about 1 to 3 eV too narrow (against the measured gaps in Chen and Kaltsoyannis, J. Phys. Chem. C 126, 11426, 2022; Lukens et al., Chemical Science, 2023; and Itoh et al., Journal of Luminescence, 2009).", "With spin–orbit coupling a gap in r²SCAN+U is usually too narrow, so it needn't be nearer the real one than the gap without.", "r²SCAN+U can choose the wrong magnetic order, or give one to a crystal that really has none."], "caution": "Some of these results are doubtful; see the notes after them.", "values": {"electron_mass_mₑ": "over 50", "electron_density_of_states_mass_mₑ": 23, "effective_density_of_conduction_states_at_300_K_per_cm3": 2.9e+21, "conduction_bottom_at": "L", "distance_to_the_next_conduction_band_of_its_spin_eV": 0.0, "distance_to_the_conduction_bottom_of_the_other_spin_eV": 0.63, "hole_mass_mₑ": "over 50", "hole_density_of_states_mass_mₑ": 23, "effective_density_of_valence_states_at_300_K_per_cm3": 2.8e+21, "valence_top_at": "L", "distance_to_the_next_valence_band_of_its_spin_eV": 0.22, "distance_to_the_valence_top_of_the_other_spin_eV": "over 3"}, "structure": {"cell": {"a": 9.212}, "sites": [["Sr", "4a", 0, 0, 0], ["U", "4b", 0.5, 0.5, 0.5], ["F", "24e", 0.2624, 0, 0]], "relaxed_in": "r²SCAN+U (U = 1 eV on uranium)", "starting_structure": "a calculated one from the Alexandria database"}, "ground_state": {"method": "r²SCAN+U", "program": "dft", "energy_above_hull_meV_per_atom": 98, "magnetic_order": "ferromagnetic", "kind_of_order_is_decided_in_this_method": false}, "notes_on_the_results": {"notes": ["Electrons, whose edge lies at L: 57 mₑ in all directions. Their density-of-states mass, that of one band with both spins which would hold as many carriers as all their valleys do, is 23.5 mₑ. Two bands of one spin meet at the edge, to within 5 meV. The other spin's edge lies about 0.63 eV higher.", "Holes, whose edge lies at L: 360 mₑ in all directions. Their density-of-states mass, that of one band with both spins which would hold as many carriers as all their valleys do, is 23.2 mₑ. At the edge's own wavevector, the next band of its spin lies 0.26 eV lower. Among the states within 0.1 eV of the edge, that vertical distance falls to about 0.22 eV. The other spin's edge lies about 4.12 eV lower.", "The remaining notes are on the crystal's structure and ground state.", "The magnetic order is undecided, since the lowest states are too close to rank with confidence.", "An order of the f orbitals strains the crystal by up to 2.0% and shifts atoms by up to 0.02 Å, which is averaged out in the structure that is given."], "on_the_method": {"known_error": "We have no test on magnets or on bands as narrow as its electrons' and holes', whose masses depend strongly on the functional and the U, and whose real carriers often hop as small polarons."}}, "run_times": {"this_property": ["r²SCAN+U single point with band energies, 3 runs (8 atoms, 6×6×6 k-mesh, spin-polarised): from 17 s (bands at 40 k-points) to 44 s (bands at 320 k-points) on 16 vCPUs (Intel Xeon), summing to 83 s.", "r²SCAN+U single point with band energies (8 atoms, 6×6×6 k-mesh, bands at 28 k-points, spin-polarised): 29 s on 4 vCPUs (Intel Xeon).", "BoltzTraP2, band interpolation and Boltzmann transport (8 atoms, 6 bands, 40 irreducible k-points): 5 s on 4 vCPUs (AMD EPYC).", "Together these used 24 vCPU-minutes."]}}